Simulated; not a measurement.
{"formula": "Mn2TiSb", "space_group": "Fm-3m", "property": "relaxed structure and formation energy", "method": {"name": "r²SCAN", "program": "dft", "known_error": "On magnetic metals in our tests, it missed measured formation enthalpies by 0.08 eV per atom and volumes by 2% on average. Its competing phases and elements may have used any of our builds. Put on one zero, their energies agreed within 0.13 meV per atom in nine of ten, but about one magnetic run in fifty ended in another state."}, "notes": ["A learned potential took the relaxation's first steps, and DFT finished it. No distortion of lower symmetry was looked for, except any that an order of spins or orbitals brings, so the crystal may be unstable against one.", "The values with spin–orbit coupling rest on a further run, with no atom moved and the spins started along c. All the others leave it out.", "The hull is built from a list of measured and predicted phases of these elements, in the same method. Most of those were relaxed by a learned potential and then loosely by DFT, which in a few left the potential's cell as it was.", "In our tests the cohesive energies of 22 transition metals missed by 0.4 eV per atom on average, and a compound carries its elements' errors in proportion.", "The states at the Fermi level are averaged over about 0.1 eV.", "Our list of phases has no other structure of this formula, so none was compared.", "r²SCAN can give a metal moments that are too large, or that the real one lacks, and can choose the wrong order.", "r²SCAN's large moments on Mn made several metals' volumes over 5% too large in our tests."], "values": {"formation_energy_eV_per_atom": -0.225, "energy_above_hull_meV_per_atom": 77, "cohesive_energy_eV_per_atom": 3.65, "band_gap_eV": 0.0, "states_at_fermi_level_per_eV_per_atom": 0.31, "unenhanced_sommerfeld_coefficient_mJ_per_K2_per_mol_of_atoms": 0.73, "density_g_per_cm3": 7.22, "volume_Å3_per_atom": 16.07, "magnetic_order": "ferrimagnetic", "kind_of_order_is_decided_in_this_method": true, "net_moment_μB_per_formula_unit": 5.08, "formation_energy_with_spin_orbit_eV_per_atom": -0.222, "band_gap_with_spin_orbit_eV": 0.0, "states_at_fermi_level_with_spin_orbit_per_eV_per_atom": 0.31, "dimensions_of_bonding": 3, "is_polar": false, "nearest_neighbours_Å": {"Mn–Sb": 2.75, "Mn–Ti": 2.75}, "neighbours": {"Mn": "4 Ti at 2.75 Å, 4 Sb at 2.75 Å and 6 Mn at 3.18 Å", "Ti": "8 Mn at 2.75 Å and 6 Sb at 3.18 Å", "Sb": "8 Mn at 2.75 Å and 6 Ti at 3.18 Å"}, "lowest_mixture_of_other_formulas": [{"formula": "TiMnSb", "space_group": "P4/nmm", "share_of_atoms": 0.75, "formation_energy_eV_per_atom": -0.403, "structure_is_from": "Alexandria"}, {"formula": "Mn", "share_of_atoms": 0.25}], "energy_above_that_mixture_meV_per_atom": 77}, "structure": {"cell": {"a": 6.359}, "sites": [["Mn", "8c", 0.25, 0.25, 0.25], ["Ti", "4a", 0, 0, 0], ["Sb", "4b", 0.5, 0.5, 0.5]], "relaxed_in": "r²SCAN", "before_relaxation": {"source": "a calculated one from the Alexandria database", "space_group": "Fm-3m", "cell": {"a": 6.072}, "sites": [["Mn", "8c", 0.25, 0.25, 0.25], ["Ti", "4a", 0, 0, 0], ["Sb", "4b", 0.5, 0.5, 0.5]]}}, "notes_on_the_results": {"notes": ["The formation energy is relative to antiferromagnetic δ-Mn (lower in r²SCAN than its usual form), ω-Ti (lower in r²SCAN than its usual form) and rhombohedral Sb."]}, "run_times": {"relaxation_and_ground_state": ["The learned potential PET-OMat, first guess at the structure, which DFT may not use (4 atoms): 10 s on 4 vCPUs (AMD EPYC).", "r²SCAN single point (4 atoms, 6×6×6 k-mesh, spin-polarised): 6 s on 4 vCPUs (AMD EPYC).", "r²SCAN relaxation (4 atoms, 9×9×9 k-mesh, spin-polarised, 6 steps): 15 s on 4 vCPUs (AMD EPYC).", "r²SCAN relaxation, 4 runs (spin-polarised): from 7 s (4 atoms, 15×15×15 k-mesh, 4 steps) to 21 s (8 atoms, 294 k-points, 11 steps) on 16 vCPUs, summing to 55 s.", "r²SCAN single point, 9 runs (spin-polarised): from 4 s (4 atoms, 8×8×8 k-mesh, light settings) to 22 s (8 atoms, 648 k-points) on 4 vCPUs (AMD EPYC), summing to 72 s.", "r²SCAN single point with band energies (4 atoms, 15×15×15 k-mesh, bands at 132 k-points, spin-polarised): 17 s on 4 vCPUs (Intel Xeon).", "r²SCAN single point with density of states (4 atoms, 13×13×13 k-mesh, spin-polarised): 8 s on 4 vCPUs (AMD EPYC).", "r²SCAN+SOC single point with density of states (4 atoms, 13×13×13 k-mesh): 15 s on 16 vCPUs (AMD EPYC).", "Together these used 27 vCPU-minutes."]}}